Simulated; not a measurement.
{"material": "Fm-3m Ag(100) on Fm-3m LaSe(100)", "family": "joints between two conductors", "design": {"substrate": "LaSe", "film": "Ag", "fit": 1}, "method": "One abrupt interface between two stoichiometric slabs in vacuum, at 0 K, with the film strained to the substrate. Indices are on the axes of each space group's standard setting. Each crystal was relaxed beforehand in r²SCAN+rVV10 in VASP. The learned potential PET-MAD ranked its faces and endings, and with D3 chose the arrangement, and but for magnetic metals and some other magnets set the film's thinning and inner displacements and each slab's far face, which DFT holds as they are. r²SCAN+rVV10 in our DFT code (PAW, 480 eV, dipole correction) relaxed up to 6 Å on each side of the interface, and the same atoms of each slab alone, for up to three pairs of endings. The values are those of the pair with the highest work of separation less the cost of its two cuts, which is the potential's less what the bare slabs gain in DFT.", "check_against_measurements": {"summary": "The works were compared with published values for 30 pairs. The 6 pairs of solid elements, whose values rest on estimated surface energies, were 0.27 J/m² off (root mean square), but the 24 of a metal on a carbide, nitride or boride, mostly measured as liquid drops and then raised by 28% (the median by which the solid metals' calculated surface energies exceed their liquids' measured surface tensions), were 1.3 J/m² too high on average, and their differences hardly beat predicting none (1.15 against 1.26 J/m²). The work functions of 41 faces, nearly all of elements, were 0.31 eV off, and 0.11 eV too low on average. Works between other compounds, and the distance, are unchecked. About a fifth of the library was added after this comparison: most of its magnets, ordered alloys and semimetals, every crystal of over 24 atoms, and those with Pr, Nd or a noble gas.", "properties": {"work of separation": {"bar": "missed, with an error in a change of 1.18 J/m², against a bar of 0.45 and 1.44 for predicting no change", "least_change_taken_as_resolved": "1.45 J/m²"}, "contact potential": {"bar": "missed, with an error in a change of 0.41 eV, against a bar of 0.30 and 0.82 for predicting no change", "least_change_taken_as_resolved": "0.45 eV"}}}, "warnings": ["Nothing tests how far the two crystals would react in time, or whether this interface could be grown. Other faces, endings or oxygen contents can give very different values."], "substrate": {"formula": "LaSe", "space_group": "Fm-3m", "lattice_lengths_A": [6.083, 6.083, 6.083], "face": "(100)", "cells_in_the_ending": 1, "outer_planes_before_relaxing": "LaSe, LaSe at 3.0 Å", "on_the_relaxed_bare_face": "each element's outermost atom lies at a depth of 0.0 Å for Se and 0.3 Å for La", "bare_work_function_eV": 2.35}, "film": {"formula": "Ag", "space_group": "Fm-3m", "lattice_lengths_A": [4.083, 4.083, 4.083], "face": "(100)", "cells_in_the_ending": 1, "outer_planes_before_relaxing": "Ag, Ag at 2.0 Å", "note": "The lattice lengths are the unstrained crystal's, and the bare levels the strained film's.", "bare_work_function_eV": 4.33}, "fit": "9 cells of Ag(100) on 4 of LaSe(100), with [01-1] along [011], in 74.0 Å² and 86 atoms; the film is strained by −0.7% and −0.7% in the plane and +0.9% along its normal", "values": {"work_of_separation_J_per_m2": 1.29, "shortest_distance_across_A": 2.79, "contact_potential_eV": 1.98}, "standard_errors": {}, "definitions": {"work_of_separation_J_per_m2": "The energy to part the interface into two relaxed slabs, with the film still strained.", "shortest_distance_across_A": "The shortest distance between an atom of the substrate and one of the film.", "contact_potential_eV": "The film's work function less the substrate's, on the bare faces that join."}, "search": ["the learned potential PET-MAD, with D3's dispersion, relaxed 32 placings, and has a work of separation of 1.27 J/m² for this one", "LaSe ends, before relaxing and in one cell of its face, in LaSe, LaSe at 3.0 Å"], "other_endings": [], "bonding": "shortest distance across 2.79 Å (Ag–Se, the film's atom first); contacts within 1.17 times their covalent radii and 0.7 Å of both atoms' shortest: Ag–Se 1.4 per nm² at 2.79 Å, Ag–La 16.2 per nm² at 3.11–3.55 Å", "structure": {"cell_A": [[8.603, 0.0, 0.0], [0.0, 8.603, 0.0], [0.0, 0.0, 35.84]], "symbols": "La Se La Se La Se La Se La Se La Se La Se La Se La Se La Se La Se La Se La Se La Se La Se La Se Ag Ag Ag Ag Ag Ag Ag Ag Ag Ag Ag Ag Ag Ag Ag Ag Ag Ag Ag Ag Ag Ag Ag Ag Ag Ag Ag Ag Ag Ag Ag Ag Ag Ag Ag Ag Ag Ag Ag Ag Ag Ag Ag Ag Ag Ag Ag Ag Ag Ag Ag Ag Ag Ag", "substrate_atoms": 32, "positions_from_the_learned_potential_A": [[2.15, 2.16, 6.98], [8.6, 0.01, 6.69], [8.6, 0.0, 9.84], [2.15, 2.15, 9.89], [2.15, 2.15, 12.86], [0.0, 0.0, 12.98], [8.59, 0.02, 16.14], [2.16, 2.15, 15.89], [2.15, 6.46, 6.98], [8.6, 4.31, 6.69], [8.6, 4.3, 9.84], [2.15, 6.46, 9.89], [2.15, 6.45, 12.84], [0.0, 4.3, 12.98], [8.59, 4.28, 16.15], [2.16, 6.45, 15.81], [6.45, 2.16, 6.98], [4.3, 0.01, 6.69], [4.3, 0.0, 9.84], [6.45, 2.15, 9.89], [6.45, 2.15, 12.83], [4.3, 0.0, 12.98], [4.33, 0.01, 16.15], [6.46, 2.15, 15.8], [6.45, 6.46, 6.98], [4.3, 4.31, 6.69], [4.3, 4.3, 9.84], [6.45, 6.46, 9.89], [6.46, 6.46, 12.86], [4.31, 4.3, 12.98], [4.33, 4.28, 16.14], [6.46, 6.45, 15.88], [2.16, 0.7, 29.15], [0.72, 2.14, 27.12], [2.16, 0.7, 25.05], [0.71, 2.14, 23.0], [2.16, 0.73, 20.96], [0.7, 2.14, 18.83], [5.02, 0.7, 29.15], [3.59, 2.14, 27.12], [5.03, 0.7, 25.05], [3.6, 2.14, 23.0], [5.05, 0.73, 20.9], [3.59, 2.15, 18.82], [7.89, 0.7, 29.15], [6.46, 2.14, 27.12], [7.89, 0.7, 25.05], [6.46, 2.14, 23.0], [7.87, 0.72, 20.9], [6.45, 2.14, 18.71], [2.16, 6.44, 29.15], [0.72, 7.87, 27.12], [2.16, 6.44, 25.05], [0.71, 7.88, 23.0], [2.16, 6.44, 21.03], [0.74, 7.86, 18.99], [5.02, 6.44, 29.15], [3.59, 7.87, 27.12], [5.03, 6.44, 25.05], [3.6, 7.88, 23.0], [5.06, 6.44, 20.96], [3.58, 7.87, 18.99], [7.89, 6.44, 29.15], [6.46, 7.87, 27.12], [7.89, 6.44, 25.05], [6.46, 7.88, 23.0], [7.87, 6.44, 20.96], [6.46, 7.88, 18.82], [2.16, 3.57, 29.15], [0.72, 5.0, 27.12], [2.16, 3.57, 25.05], [0.71, 4.99, 23.0], [2.15, 3.55, 20.96], [0.74, 5.02, 19.0], [5.02, 3.57, 29.15], [3.59, 5.0, 27.12], [5.03, 3.57, 25.05], [3.61, 4.99, 23.0], [5.04, 3.55, 20.9], [3.58, 5.02, 18.99], [7.89, 3.57, 29.15], [6.46, 5.0, 27.12], [7.89, 3.57, 25.05], [6.46, 5.0, 23.0], [7.86, 3.54, 20.91], [6.46, 5.0, 18.83]], "relaxed_positions_A": [[2.15, 2.16, 6.98], [8.6, 0.01, 6.69], [8.6, 0.0, 9.84], [2.15, 2.15, 9.89], [2.15, 2.15, 12.86], [0.0, -0.0, 12.98], [8.59, 0.02, 16.05], [2.15, 2.15, 15.91], [2.15, 6.46, 6.98], [8.6, 4.31, 6.69], [8.6, 4.3, 9.84], [2.15, 6.46, 9.89], [2.15, 6.45, 12.85], [0.0, 4.3, 12.98], [8.59, 4.29, 16.05], [2.15, 6.45, 15.87], [6.45, 2.16, 6.98], [4.3, 0.01, 6.69], [4.3, 0.0, 9.84], [6.45, 2.15, 9.89], [6.45, 2.15, 12.83], [4.3, -0.0, 12.98], [4.32, 0.01, 16.05], [6.46, 2.15, 15.84], [6.45, 6.46, 6.98], [4.3, 4.31, 6.69], [4.3, 4.3, 9.84], [6.45, 6.46, 9.89], [6.45, 6.45, 12.86], [4.3, 4.3, 12.98], [4.32, 4.29, 16.05], [6.46, 6.45, 15.91], [2.15, 0.7, 29.11], [0.72, 2.14, 27.08], [2.16, 0.7, 25.02], [0.71, 2.14, 22.94], [2.15, 0.73, 20.91], [0.72, 2.14, 18.78], [5.02, 0.7, 29.11], [3.59, 2.14, 27.08], [5.02, 0.7, 25.02], [3.6, 2.14, 22.94], [5.05, 0.73, 20.84], [3.59, 2.14, 18.78], [7.89, 0.7, 29.11], [6.46, 2.14, 27.08], [7.89, 0.7, 25.02], [6.46, 2.14, 22.93], [7.86, 0.73, 20.84], [6.45, 2.14, 18.63], [2.15, 6.44, 29.11], [0.72, 7.87, 27.08], [2.16, 6.44, 25.02], [0.7, 7.89, 22.95], [2.16, 6.44, 21.0], [0.74, 7.86, 18.97], [5.02, 6.44, 29.11], [3.59, 7.87, 27.08], [5.02, 6.44, 25.02], [3.61, 7.89, 22.95], [5.05, 6.44, 20.91], [3.57, 7.86, 18.97], [7.89, 6.44, 29.11], [6.46, 7.87, 27.08], [7.89, 6.44, 25.02], [6.46, 7.89, 22.94], [7.87, 6.44, 20.91], [6.46, 7.87, 18.78], [2.15, 3.57, 29.11], [0.72, 5.0, 27.08], [2.16, 3.57, 25.02], [0.7, 4.99, 22.95], [2.16, 3.55, 20.91], [0.74, 5.02, 18.97], [5.02, 3.57, 29.11], [3.59, 5.0, 27.08], [5.02, 3.57, 25.02], [3.61, 4.99, 22.95], [5.05, 3.55, 20.84], [3.57, 5.03, 18.97], [7.89, 3.57, 29.11], [6.46, 5.0, 27.08], [7.89, 3.57, 25.02], [6.46, 4.99, 22.94], [7.86, 3.55, 20.84], [6.46, 5.01, 18.78]], "largest_force_eV_per_A": 0.013}, "run_times": ["structure search with the learned potential PET-MAD and D3 (86 atoms): 116 s on 16 vCPUs (AMD EPYC).", "r²SCAN+rVV10 relaxation of a slab in our DFT code, 3 runs (32 to 86 atoms): 32 to 146 s each on 16 vCPUs (AMD EPYC, Intel Xeon).", "r²SCAN+rVV10 single point of a slab in our DFT code, 3 runs (32 to 86 atoms): 17 to 204 s each on 16 vCPUs (AMD EPYC)."]}